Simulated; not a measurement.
{"formula": "MgAu4Zn2In", "space_group": "R-3m", "property": "relaxed structure and formation energy", "method": {"name": "r²SCAN", "program": "dft", "known_error": "On alloys and other crystals with few anions or none in our tests, it missed measured formation enthalpies by 0.05 eV per atom and volumes by 1.5% on average. Its competing phases and elements may have used any of our builds. Put on one zero, their energies agreed within 0.13 meV per atom in nine of ten, but about one magnetic run in fifty ended in another state."}, "notes": ["A learned potential took the relaxation's first steps, and DFT finished it. No distortion of lower symmetry was looked for, except any that an order of spins or orbitals brings, so the crystal may be unstable against one.", "The values with spin–orbit coupling rest on a further run, with no atom moved. All the others leave it out.", "The hull is built from a list of measured and predicted phases of these elements, in the same method. Most of those were relaxed by a learned potential and then loosely by DFT, which in a few left the potential's cell as it was.", "In our tests the cohesive energies of 22 transition metals missed by 0.4 eV per atom on average, and a compound carries its elements' errors in proportion.", "The states at the Fermi level are averaged over about 0.1 eV.", "A label such as Au1 counts that element's sites, in the structure's order.", "Our list of phases has no other structure of this formula, so none was compared."], "structure": {"cell": {"a": 4.546, "c": 23.061}, "sites": [["Mg", "3a", 0, 0, 0], ["Au", "6c", 0, 0, 0.1191], ["Au", "6c", 0, 0, 0.3737], ["Zn", "6c", 0, 0, 0.2551], ["In", "3b", 0, 0, 0.5]], "relaxed_in": "r²SCAN", "before_relaxation": {"source": "a calculated one from the Alexandria database", "space_group": "R-3m", "cell": {"a": 4.598, "c": 23.352}, "sites": [["Mg", "3a", 0, 0, 0], ["Au", "6c", 0, 0, 0.1187], ["Au", "6c", 0, 0, 0.3739], ["Zn", "6c", 0, 0, 0.2547], ["In", "3b", 0, 0, 0.5]]}}, "values": {"formation_energy_eV_per_atom": -0.286, "energy_above_hull_meV_per_atom": 58, "cohesive_energy_eV_per_atom": 2.88, "band_gap_eV": 0.0, "states_at_fermi_level_per_eV_per_atom": 0.26, "unenhanced_sommerfeld_coefficient_mJ_per_K2_per_mol_of_atoms": 0.61, "density_g_per_cm3": 12.77, "volume_Å3_per_atom": 17.2, "magnetic_order": "none", "formation_energy_with_spin_orbit_eV_per_atom": -0.29, "band_gap_with_spin_orbit_eV": 0.0, "states_at_fermi_level_with_spin_orbit_per_eV_per_atom": 0.26, "dimensions_of_bonding": 3, "is_polar": false, "nearest_neighbours_Å": {"Au–Zn": 2.74, "Mg–Au": 2.75, "Au–In": 2.84}, "neighbours": {"Mg": "8 Au (2 at 2.75 and 6 at 2.78 Å) and 6 Zn at 3.19 Å", "Au1": "1 Mg at 2.75 Å, 4 Zn (3 at 2.79 and 1 at 3.14 Å), 3 In at 2.84 Å and 3 Au at 3.19 Å", "Au2": "4 Zn (1 at 2.74 and 3 at 2.77 Å), 3 Mg at 2.78 Å, 1 In at 2.91 Å and 6 Au (3 at 3.19 and 3 at 3.22 Å)", "Zn": "8 Au (7 at 2.74 to 2.79 and 1 at 3.14 Å), 3 Mg at 3.19 Å and 3 In at 3.32 Å", "In": "8 Au (6 at 2.84 and 2 at 2.91 Å) and 6 Zn at 3.32 Å"}, "lowest_mixture_of_other_formulas": [{"formula": "MgAu2Zn", "space_group": "P6_3/mmc", "share_of_atoms": 0.375, "formation_energy_eV_per_atom": -0.431, "structure_is_from": "OQMD"}, {"formula": "AuZn", "space_group": "P2_13", "share_of_atoms": 0.312, "formation_energy_eV_per_atom": -0.232, "structure_is_by_analogy": true}, {"formula": "AuIn2", "space_group": "Fm-3m", "share_of_atoms": 0.188, "formation_energy_eV_per_atom": -0.312, "structure_is_from": "the Materials Project"}, {"formula": "MgAu3", "space_group": "Cmcm", "share_of_atoms": 0.125, "formation_energy_eV_per_atom": -0.409, "structure_is_from": "the Materials Project"}], "energy_above_that_mixture_meV_per_atom": 58}, "notes_on_the_results": {"notes": ["The formation energy is relative to hcp Mg, fcc Au, hcp Zn and tetragonal In.", "The AuZn in the mixture lies 10 meV per atom below a measured form, which is in space group Pm-3m (COD 1510322).", "No lower state came from starting with parallel spins."]}, "run_times": {"relaxation_and_ground_state": ["The learned potential PET-MAD, first guess at the structure, which DFT may not use (8 atoms): 20 s on 4 vCPUs (AMD EPYC).", "r²SCAN single point, 5 runs (8 atoms): from 8 s (64 k-points, spin-polarised) to 17 s (864 k-points) on 4 vCPUs (AMD EPYC), summing to 56 s.", "r²SCAN relaxation (8 atoms, 338 k-points, 8 steps): 11 s on 16 vCPUs (AMD EPYC).", "r²SCAN single point with band energies (8 atoms, 392 k-points, bands at 180 k-points): 10 s on 16 vCPUs (AMD EPYC).", "r²SCAN single point with density of states (8 atoms, 196 k-points, 1,568-point k-mesh for the density of states): 18 s on 4 vCPUs (AMD EPYC).", "r²SCAN+SOC single point with density of states (8 atoms, 196 k-points, 1,568-point k-mesh for the density of states): 23 s on 16 vCPUs (AMD EPYC).", "Together these used 18 vCPU-minutes."]}}